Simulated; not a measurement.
{"formula": "Rb2KOsO4", "space_group": "I4/mmm", "property": "band gap", "method": {"name": "HSE06, without phonons or spin–orbit coupling", "program": "dft", "known_error": "In our one test on a magnet of a 4d or 5d metal HSE06's gap was about 2 eV wider than the measured one, and in 44 magnetic insulators of 3d metals it missed by 0.7 eV on average."}, "notes": ["Whether the gap is direct is judged in the zone of the magnetic cell, which is twice as large as the crystal's primitive cell and folds its bands.", "Spin–orbit coupling, which is left out, may change this gap.", "An atomic sphere holds only a third to three quarters of a 4d or 5d ion's spin.", "The remaining notes are on the crystal's structure and ground state.", "The magnetic orders were compared without spin–orbit coupling, which is strong on Os, and can change which is lowest.", "r²SCAN can choose the wrong magnetic order, or give one to a crystal that really has none."], "caution": "Some of these results are doubtful; see the notes after them.", "values": {"band_gap_eV": 1.77, "gap_type": "direct", "least_direct_gap_eV": 1.77, "band_gap_with_spin_orbit_eV": null, "sizes_of_the_largest_moments_within_atomic_spheres_μB": {"Os": 0.34, "O": 0.22}}, "structure": {"cell": {"a": 6.399, "c": 7.545}, "sites": [["Rb", "4d", 0, 0.5, 0.25], ["K", "2a", 0, 0, 0], ["Os", "2b", 0, 0, 0.5], ["O", "8h", 0.2969, 0.2969, 0]], "relaxed_in": "r²SCAN", "starting_structure": "a calculated one, made by putting other elements into a structure from the Materials Project or the Crystallography Open Database and relaxing it with the learned potential PET-OMat"}, "ground_state": {"method": "r²SCAN", "program": "dft", "energy_above_hull_meV_per_atom": 0, "band_gap_eV": 0.41, "band_gap_with_spin_orbit_eV": 0.43, "magnetic_order": "antiferromagnetic", "kind_of_order_is_decided_in_this_method": false}, "notes_on_the_results": {"notes": ["HSE06 can hold up moments and open a false gap in a compound of a 4d or 5d metal that is really a metal, as many ruthenates and molybdates are.", "HSE06 with spin–orbit coupling isn't set up here for magnets. The change that the coupling makes in r²SCAN would leave a gap of 1.79 eV, but what it does to this partly filled shell there needn't hold in HSE06.", "The remaining notes are on the crystal's structure and ground state.", "The magnetic order is undecided, since the lowest states are too close to rank with confidence.", "The gap depends on the order: in r²SCAN and on the same k-points, another state, with a net moment of 1.0 μB per formula unit, has a gap that is 0.10 eV narrower.", "A distortion to a lower symmetry strains the crystal by up to 0.7% and shifts atoms by up to 0.03 Å, which is averaged out in the structure that is given."]}, "run_times": {"this_property": ["HSE06 single point (16 atoms, 32 k-points, spin-polarised): 13 s on 16 vCPUs (AMD EPYC)."]}}